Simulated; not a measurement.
{"formula": "LaMnGe3", "space_group": "I4mm", "property": "magnetic ordering temperature, exchange couplings and magnons", "method": {"name": "r²SCAN linear response, with a classical Monte Carlo", "program": "The DFT code and UppASD 6.0.2"}, "notes": ["These values belong to the calculated collinear order, which may well not be the real one, and another order would have others.", "The spins are turned slightly, with all the electrons free to relax, and the energy is mapped on E = −Σ J e·e over pairs of unit vectors, so a positive J favours parallel spins.", "The model leaves out anisotropy, which can hold a collinear order against a small gain.", "The Curie–Weiss temperature is much rougher than an ordering temperature, and can have the wrong sign where couplings compete.", "A coupling's neighbours are the number of such pairs that an atom of its first site has, on average.", "An element's sites are numbered as they come in the structure.", "The remaining notes are on the crystal's structure and ground state.", "A non-collinear magnetic order, of which none was calculated, may be lower.", "r²SCAN can give a metal moments that are too large, or that the real one lacks, and can choose the wrong order."], "caution": "Some of these results are doubtful; see the notes after them.", "structure": {"cell": {"a": 4.496, "c": 9.972}, "sites": [["La", "2a", 0, 0, 0], ["Mn", "2a", 0, 0, 0.3334], ["Ge", "2a", 0, 0, 0.5737], ["Ge", "4b", 0, 0.5, 0.2359]], "relaxed_in": "r²SCAN", "starting_structure": "a calculated one from the Alexandria database"}, "values": {"neel_temperature_K": null, "mean_field_temperature_K": null, "curie_weiss_temperature_K": 204, "model_keeps_the_order": false, "magnon_bandwidth_meV": null, "mean_spins_with_what_they_induce_μB": {"Mn": 2.45}, "chief_couplings": [{"pair": "Mn–Mn", "distance_Å": 4.5, "neighbours": 4, "spins": "25% opposed", "J_meV": {"from": -3.3, "to": 6.1}}, {"pair": "Mn–Mn", "distance_Å": 5.91, "neighbours": 8, "spins": "25% opposed", "J_meV": {"from": -0.6, "to": 19.3}}, {"pair": "Mn–Mn", "distance_Å": 6.36, "neighbours": 2, "spins": "opposed", "J_meV": -4.8}, {"pair": "Mn–Mn", "distance_Å": 6.36, "neighbours": 2, "spins": "parallel", "J_meV": -3.2}, {"pair": "Mn–Mn", "distance_Å": 8.68, "neighbours": 16, "spins": "half opposed", "J_meV": {"from": -4.8, "to": -0.2}}, {"pair": "Mn–Mn", "distance_Å": 8.99, "neighbours": 1, "spins": "parallel", "J_meV": 4.1}, {"pair": "Mn–Mn", "distance_Å": 8.99, "neighbours": 2, "spins": "opposed", "J_meV": 2.4}, {"pair": "Mn–Mn", "distance_Å": 8.99, "neighbours": 1, "spins": "parallel", "J_meV": 0.8}, {"pair": "Mn–Mn", "distance_Å": 9.97, "neighbours": 1, "spins": "parallel", "J_meV": 4.2}, {"pair": "Mn–Mn", "distance_Å": 9.97, "neighbours": 1, "spins": "opposed", "J_meV": -2.4}]}, "ground_state": {"method": "r²SCAN", "program": "dft", "energy_above_hull_meV_per_atom": 115, "magnetic_order": "antiferromagnetic", "kind_of_order_is_decided_in_this_method": false}, "notes_on_the_results": {"notes": ["In this calculation it is a metal. The moments on La (0.15 μB), Ge1 (0.14 μB) and Ge2 (0.12 μB) count as induced, and not as spins. Induced moments are by Hirshfeld's partitioning.", "All of one atom's couplings add up to: Mn +91.0 meV. In such a sum each counts as positive where it favours this order. The model fades them out between 12 and 24 Å, and each sum is of the faded ones, though the chief couplings are given whole. Pairs that the crystal's symmetry relates have different couplings in this order, which no Heisenberg model on a rigid lattice would give. One cause may be that the order strains the cell, so that the pairs' lengths differ from those listed by up to 0.07 Å. The couplings are therefore averaged for all but the magnons, and then add up to: Mn +41.9 meV. In the model, parallel spins lie 5.5 meV per spin below this order, with the structure held.", "Cooled in UppASD, the model ends in a spiral or canted state, 7.4 meV per spin below this order. That gain is 26.1% of the cooled state's energy. In that state the Mn–Mn pairs at 5.91 Å that are opposed in this order have a mean cosine of +0.62, and the Mn–Mn pairs at 5.91 Å that are parallel in this order have a mean cosine of +0.62.", "In a classical Monte Carlo (UppASD) the cooled state orders at 118 K, against 218 K in mean field. Since that state isn't the collinear order that was calculated, neither of its temperatures is given as a value. Couplings from small turns may not hold so far from the calculated order, so they suggest only that turning some spins would lower it.", "The response is on a k-mesh of 225 points, with a smearing of 0.1 eV.", "A metal's distant couplings converge slowly. In our test on 142 metals of up to 16 atoms, by the force theorem, a k-mesh 1.5 times as fine, with the couplings faded out by 36 Å, changed the mean-field temperature by a median 1%. It changed those stiffnesses and magnon speeds that we would give as values by a median 3%, and one in ten by over 14%, and it reversed the order's stability against small turns in 9 of the metals.", "The remaining notes are on the crystal's structure and ground state.", "Another structure of this formula, one built by analogy with a form of LaCrGe₃, in space group P6_3/mmc, lies 65 meV per atom below the crystal.", "The magnetic order is undecided, since the lowest states are too close to rank with confidence.", "In its magnetic order, a distortion strains the crystal by up to 0.7% and shifts atoms by up to 0.07 Å, which is averaged out in the structure that is given."]}, "run_times": {"this_property": ["r²SCAN single point (20 atoms, 48 k-points, spin-polarised, light settings): 13 s on 16 vCPUs (AMD EPYC).", "r²SCAN single point with exchange couplings (20 atoms, 225 k-points, spin-polarised): 27 min on 60 vCPUs (Intel Xeon).", "UppASD, classical Heisenberg Monte Carlo temperature scan with the model's ground state and spin waves (4 spins and 1,114 couplings per cell, supercells of some thousands of spins): 7.7 min on 2 vCPUs (AMD EPYC).", "Together these used 28 vCPU-hours."]}}